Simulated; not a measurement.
{"formula": "Ti6IrGa", "space_group": "Pm-3", "property": "Mössbauer parameters", "of": {"nucleus": "193Ir"}, "method": {"name": "r²SCAN", "program": "dft", "known_error": "In our tests its isomer shifts missed 7 measured ones by 0.12 mm/s on average, of a range of 2.5, but none was in an alloy."}, "notes": ["The parameters are for atoms at rest. They are calculated with harder PAW data than usual. Velocities are for the γ ray of 73 keV.", "The hyperfine field rests on the calculated magnetic order, leaves out its orbital and dipolar parts, which can be as large, and isn't given as a value. It has hardly been tested at this nucleus, and may be several times off.", "The isomer shift is against Ir metal, from the density at the nucleus by a straight line that is fitted to the measured shifts of 7 sites. So few sites make the known error itself unsure, and five of them are complex ions, which we calculated in salts of our own choice.", "The values leave out spin–orbit coupling.", "The remaining notes are on the crystal's structure and ground state.", "r²SCAN can give a metal moments that are too large, or that the real one lacks, and can choose the wrong order."], "caution": "The crystal's structure or ground state is in some doubt; see the notes after the results.", "structure": {"cell": {"a": 5.035}, "sites": [["Ti", "6f", 0.2493, 0, 0.5], ["Ir", "1a", 0, 0, 0], ["Ga", "1b", 0.5, 0.5, 0.5]], "relaxed_in": "r²SCAN", "starting_structure": "a calculated one from the Open Quantum Materials Database"}, "values": {"sites": {"Ir": {"isomer_shift_mm_per_s": 1.82, "quadrupole_splitting_mm_per_s": 0, "contact_hyperfine_field_T": null}}}, "ground_state": {"method": "r²SCAN", "program": "dft", "energy_above_hull_meV_per_atom": 9, "magnetic_order": "ferromagnetic", "kind_of_order_is_decided_in_this_method": false}, "notes_on_the_results": {"notes": ["At Ir the calculation gives a contact hyperfine field of −43.4 T, counted as positive along the crystal's net spin moment.", "By Löwdin's projections, Ir's d orbitals hold 7.98 electrons. These counts move charge from anions to cations, so they compare only between sites with like neighbours, and to about 0.03 electron.", "The remaining notes are on the crystal's structure and ground state.", "The magnetic order is undecided, since the lowest states are too close to rank with confidence."]}, "run_times": {"this_property": ["r²SCAN single point with electric field gradients, 2 runs (8 atoms, spin-polarised, 800 eV cutoff): 43 s (1,458 k-points) and 70 s (3,456 k-points) on 16 vCPUs (AMD EPYC).", "r²SCAN single point (8 atoms, 864 k-points, spin-polarised): 87 s on 4 vCPUs (AMD EPYC).", "Together these used 36 vCPU-minutes."]}}